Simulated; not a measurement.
{"formula": "Sr3Sc2In9", "space_group": "Immm", "property": "orbital make-up of the electronic states", "method": {"name": "r²SCAN, with Löwdin's projections of the states", "program": "our DFT code", "known_error": "In our tests on 61 crystals, our DFT code and VASP agreed within 0.05 eV on a centre and 1 point on a share nine times in ten, but another choice of orbitals often changes a share by 10 to 60% of itself, and typically moves a centre by 0.1 eV, or by 0.3 for an early metal's d and 0.7 for a metal's p."}, "notes": ["Our DFT code projects the states on free atoms' orbitals, made orthogonal by Löwdin's method, and our own script averages over energy, so counts and shares are approximate.", "A shell's centre is the mean energy of the middle 80% of its filled states, over all its element's atoms, and its marks are the means around their 10% and 90% points. Its count includes its share of the bonds, so a formally empty shell has one too.", "Energies are from the Fermi level, and states are counted down to −17 eV. A shell may have gaps between its marks, so its centre is a mean and needn't be a level. Weight in a distant band can pull a mark far out, and the centre too.", "Densities of states are of both spins, and are converged to about 5%, except beside narrow peaks and in dips. Those at the Fermi level are averaged over about 0.1 eV, so beside a steep edge they take in its tail.", "The rest of the states lies in shells that aren't named, such as most elements' outer s, or in no orbital, as between the atoms. Most metals' empty p shells aren't projected on, so their neighbours' counts and shares take in part of that weight.", "The empty d shell of Sr is projected on for the shares, and not for the counts.", "The d shells of Sr and Sc are wide enough to take in part of the neighbours' states, so their weight in the filled states and at the Fermi level can be too high.", "These states are calculated without spin–orbit coupling, which would split In 5p."], "structure": {"cell": {"a": 4.792, "b": 11.042, "c": 14.622}, "sites": [["Sr", "2a", 0, 0, 0], ["Sr", "4i", 0, 0, 0.2978], ["Sc", "4h", 0, 0.1825, 0.5], ["In", "2d", 0.5, 0, 0.5], ["In", "8l", 0, 0.284, 0.1357], ["In", "8l", 0, 0.3632, 0.3398]], "relaxed_in": "r²SCAN", "starting_structure": "a calculated one from the Alexandria database"}, "values": {"filled_shells": {"Sc 3d": {"electrons_per_atom": 1.8, "centre_eV": -1.26, "lower_mark_eV": -4.6, "upper_mark_eV": -0.2}, "In 5s": {"electrons_per_atom": 1.2, "centre_eV": -5.7, "lower_mark_eV": -8.0, "upper_mark_eV": -2.1}, "In 5p": {"electrons_per_atom": 2.4, "centre_eV": -2.46, "lower_mark_eV": -6.3, "upper_mark_eV": -0.6}}, "states_at_the_fermi_level_per_eV_per_atom": 0.46, "mean_states_per_eV_per_atom_in_ranges_from_the_fermi_level": {"−1.5 to 0 eV": 0.55, "−0.3 to 0 eV": 0.55, "0 to 0.3 eV": 0.48, "0 to 1.5 eV": 0.61}, "shares_at_the_fermi_level_percent": {"In 5p": 41, "Sc 3d": 32, "Sr 4d": 17, "In 5s": 6, "the rest": 5}, "states_at_the_fermi_level_per_eV_per_atom_of_its_element": {"Sr 4d": 0.36, "Sc 3d": 1.01, "In 5s": 0.043, "In 5p": 0.29}}, "ground_state": {"method": "r²SCAN", "program": "our DFT code", "energy_above_hull_meV_per_atom": 71, "magnetic_order": "none"}, "notes_on_the_results": {"notes": ["Within 1.5 eV of the Fermi level the density of states, per eV and atom and averaged over about 0.1 eV, is highest (0.83) at the upper end of that range. Within 1.5 eV of the Fermi level it is lowest (0.38) at −0.60 eV."]}, "run_times": {"this_property": ["Our DFT code, r²SCAN single point with density of states, 2 runs (14 atoms, 8×8×8 k-mesh, 15×15×15 k-mesh for the density of states): 2.3 to 2.5 min each on 16 vCPUs (AMD EPYC).", "Of these, the runs added for the analysis of the shells (methods run: r²SCAN) used 39 vCPU-minutes.", "Of these, the runs added for the analysis of the Fermi level (methods run: r²SCAN) used 37 vCPU-minutes.", "A calculation may also rest on runs that weren't added for it."]}}